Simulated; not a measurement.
{"film": "amorphous InGaZnO₄", "defect": "one added H", "series": "Added H atoms in amorphous InGaZnO₄, from site to site", "method": "Plane-wave PAW DFT in our DFT code, at the one k-point (¼, ¼, ¼) and at the film's own fixed lattice. r²SCAN found the structures, with the middle of a smooth cutoff at 330 eV in the searches and then at 540 eV. HSE06, DD-PBE0 and HISS are single points at those structures, at 510 eV. DD-PBE0 has 1/ε∞ = 0.276 of exact exchange, by the film's calculated ε∞, and HISS is a double range-separated hybrid. An even number of electrons was relaxed without spin, and then tested for a lower magnetic state in r²SCAN, but in the hybrids only at saddles with a narrow gap. \"HSE06, relaxed\" is no single point, but has each structure converged again in HSE06. At each charge DFT relaxed starting structures about the site, and for a full shell that stayed there a learned potential proposed more. The lowest form at the site was taken, which needn't be the lowest in the cell. Where hops were searched, it then settled, step by step, into any lower minimum that it reaches with its electrons kept, either over less than 0.2 eV or, if that minimum is no hop away, by a way no higher than its lowest hop. Values are for the settled form unless they say otherwise. H was searched throughout one sphere, of radius 3.5 Å about an O, so its forms lie at different places. At +1 it's a hydroxyl. At −1 it was searched as H⁻ on metal, and separately as a hydroxyl beside two electrons that metals trap within 4.2 Å of the H, and a level takes the lower of those in each method unless it says otherwise. That second search mostly began by drawing two metals together as the O between them made way. It had no learned potential, hops or settling, so how fast its form arises is unknown, and charge 0 wasn't started from it. A formation energy has the Fermi level at the conduction edge, counts O from ½O₂ and H from ½H₂ at rest, and has Kumagai and Oba's correction for a charge's images. A level (q/q′) is the Fermi level at which those charges tie. Levels are counted from the same method's conduction edge in the perfect cell, with its atoms at rest, so a negative one is in the gap and a positive one in the band. That edge is at Γ, from a 2×2×2 mesh. Electrons that spread over more than a quarter of the atoms are the band's, and give no value. Atoms' shares and charges, lengths and harmonic wavenumbers are r²SCAN's. A free energy adds the ideal gas and three modes for each atom that comes or goes, and no other change in the film's vibrations or edges. To see whether the glass itself had relaxed, each full shell's form was undone, with any missing O put back in the best of up to 25 holes. A form one hop away wasn't, and may include such a gain. It's the end of one of the lowest few hops, and others may end lower. In, Ga and Zn count as bonded to O within 2.65, 2.35 and 2.5 Å, and to H within 2.45, 2.2 and 2.25. A bond to O is broken or made if it passes that by 0.15 Å on both sides. Coordinates are in Å from the O, the vacant site, the H or the middle of two H.", "film's_making": "The film is modelled by 8 cubic, periodic and stoichiometric cells of 168 atoms, with no surface and no hydrogen of their own. A learned potential cooled each from a melt, at 10 K/ps from 1,900 to 700 K, at no pressure. r²SCAN relaxed the cells to zero pressure, though a cube keeps a shear stress of about 1 GPa, and aged them: it put a vacancy (neutral, and +2) or a proton at each O, or a hydride beside each metal atom, relaxed, undid that and relaxed again, and kept any form that was over 0.04 eV lower with no O–O or metal–metal bond. A wider search can still find lower ones. A sputtered or ALD film isn't made so, and its structure may differ.", "known_errors": "At 34 sites r²SCAN's search was repeated with twice the effort and another seed. Of their 60 forms, 49 kept their energy within 0.05 eV. Seven came out lower, by up to 0.4 eV (about 30% of r²SCAN's gap), and four higher, by up to 0.75. Forms in five compositions were relaxed again in cells eight times as large, in r²SCAN at the lower cutoff and with no new search. Some bare vacancies then gave their electrons to the band, and fell by 0.4 to 1.5 eV (30% of r²SCAN's gap or more), so the small cell can hold forms that a film wouldn't. They were all three neutral ones whose filled level lay within 0.3 eV of the conduction edge, three of 13 from there to 0.7, and seven of nine at +1 within 0.6, but none of 13 deeper forms. With electrons kept at the defect, 39 levels moved by 0.05 eV (root mean square; 4% of that gap), and 81 formation energies by 0.06, but 20 others, in which more than five atoms move over 0.5 Å, by 0.18 (15%). At the same structures, 16 r²SCAN levels differed in VASP by 0.04 eV, and 40 formation energies by 0.07 (root mean squares; 3 and 5% of the gap). From each method's conduction edge, 29 levels lay on average 0.57 eV higher in r²SCAN than in the RPA with G₀W₀'s edge, and 0.40 higher in HSE06 (19 and 14% of G₀W₀'s gap). DD-PBE0's and HISS's differed from the RPA's by 2 and 5% of it (root mean squares), though their gaps are 17% wider. Those tests were made before the hydroxyl was searched at −1. With about twice the starts its energy stayed within 0.05 eV at 17 of 24 sites, fell at six, by up to 0.3 eV (about 25% of r²SCAN's gap), and rose at one, by 0.4. A site then also starts from the whole cell's other minima, which lowered about one in eight, by a median of 0.3 eV and up to 1.2. Others may be missed by as much. In cells eight times as large, 20 forms with two electrons trapped beside one H were relaxed again too. Five of the nine whose filled level lay over r²SCAN's conduction edge or within 0.3 eV of it gave them to the band, but none of 11 deeper ones. With their electrons kept, their levels moved by 0.05 eV (root mean square; 3% of r²SCAN's gap). With the hydroxyl, 13 r²SCAN levels differed in VASP by 0.02 eV (2% of the gap), and 11 lay on average 0.57 eV over the RPA's, HSE06's 0.36 over, DD-PBE0's 0.04 under and HISS's 0.06 over (19, 12, 1 and 2% of G₀W₀'s gap). The correction for images puts its whole charge at the H, which by a model of two point charges lowers its level by about 0.02 eV.", "lab_check": "We found no measured thermodynamic level or formation energy of this defect in an amorphous film, so those and their trends with composition are unchecked. r²SCAN and HSE06 make H a shallow donor in crystalline ZnO, In₂O₃ and β-Ga₂O₃, as H or muonium is observed to be, while DD-PBE0 and HISS put its (+1/−1) level 0.3 eV under β-Ga₂O₃'s conduction edge. In dense amorphous InGaZnO₄ each method makes the lowest H⁺ stabler than the lowest H⁻ up to the conduction edge, in all eight cells, and in HSE06 no neutral atom was stable at any of 58 sites, as measured carriers and muons imply. A hydroxyl beside two trapped electrons, which was searched after that check, is stabler than the cell's lowest H⁺ at the edge in one of them in DD-PBE0 and HISS, and in none in r²SCAN or HSE06. With no bar set, H⁻'s filled level there (at the 50 or so sites where it stood out from the valence band) was on average 27% shallower in HSE06 than a measured state that grows with H but may be OH's, and 3 to 6% deeper in HISS and DD-PBE0. Five of hydrogen's harmonic wavenumbers in crystalline ZnO and In₂O₃ were 5.3% from measured ones in r²SCAN (root mean square, with the stretches' anharmonicity taken out), which just misses our bar of 5%. HSE06's gap of amorphous InGaZnO₄ is 21% under measured ones, and DD-PBE0's and HISS's are 8 to 9% over.", "cell": {"atoms": "In24 Ga24 Zn24 O96", "side_Å": 12.75, "film's_density_g/cm³": 5.84}, "site": "cell 6, site 166, an O that was chosen at random, apart from its cell's others", "cell's_gap_eV": {"r²SCAN": 1.39, "HSE06": 2.47, "DD-PBE0": 3.43, "HISS": 3.43, "HSE06, relaxed": 2.52}, "calculated_static_permittivity_in_the_correction": 13.1, "charges": [{"charge": "+1", "starting_structures": "54, of which 11 went to another place or bonding", "hydrogen_is": "a hydroxyl", "hydrogen": [{"nearest_O_Å": 0.996, "next_O_Å": 1.8, "between_those_O_Å": 2.78, "nearest_O's_metals": "Ga at 1.96 Å (5 O), Zn at 2.12 Å (4 O), In at 2.40 Å (5 O)", "Bader_charge_e": 0.62}], "from_the_chosen_site_Å": 3.54, "film's_change": {"furthest_move": "In by 0.34 Å", "bonds_made": "1 In–O"}, "atoms_within_3.5_Å_xyz": "H 0.00 0.00 0.00; O 0.26 0.83 0.48; O -0.01 -1.53 -0.95; Ga 0.60 0.40 2.37; Zn -1.26 2.28 0.25; Zn 1.19 -2.34 0.45; O -1.41 1.71 -1.54; In 1.88 1.62 -1.10; O 1.99 -0.88 1.72; O -3.06 -0.01 0.43; Zn 1.57 -1.63 -2.11; In -2.72 0.10 -1.66; Ga -1.31 -2.91 -1.14; O 2.17 0.18 -2.67; O 3.19 1.25 0.48; O -1.02 1.56 2.95", "H's_wavenumbers_cm⁻¹": [3152, 1136, 966], "formation_energy_eV": {"r²SCAN": -1.17, "HSE06": -0.99, "DD-PBE0": -0.59, "HISS": -0.63, "HSE06, relaxed": -0.98}, "of_which_the_images'_correction_in_r²SCAN_eV": 0.11, "to_add_for_a_free_energy_eV": {"for its H, against 0.05 bar of H₂": {"100 °C": 0.44, "250 °C": 0.57}}}, {"charge": "0", "searched_without": "any start from the hydroxyl beside trapped electrons, which with one electron may be a form too, and the lowest", "starting_structures": "2, of which 2 gave electrons to the conduction band", "no_form": "r²SCAN found none here, and the hybrids weren't tried."}, {"charge": "−1", "searched_as": "H⁻ on metal", "starting_structures": "45, of which 8 went to another place or bonding and 11 gave electrons to the conduction band", "hydrogen_is": "H on metal", "hydrogen": [{"nearest_O_Å": 2.493, "its_metals": "In at 1.88 Å (5 O), Ga at 1.95 Å (4 O)", "Bader_charge_e": -0.48}], "from_the_chosen_site_Å": 4.63, "film's_change": {"furthest_move": "O by 1.05 Å", "move_over_0.5_Å": "1 O and 1 Zn", "bonds_broken": "1 Zn–O", "bonds_made": "1 In–O and 1 Zn–O"}, "atoms_within_3.5_Å_xyz": "H 0.00 0.00 0.00; In 0.85 -1.22 1.15; Ga -0.86 1.35 1.12; O 0.56 0.81 2.29; O -1.08 2.25 -0.52; O 0.52 -2.47 -0.54; Zn 0.00 1.70 -2.01; O -2.39 0.31 1.16; O 2.84 -0.36 1.13; O 2.00 1.52 -1.84; Ga -2.88 -1.17 0.19; O -0.94 0.30 -3.11; Zn -1.02 -1.64 -2.74; Zn 3.29 0.58 -0.52; Ga 1.69 -2.26 -1.92; O -2.74 -1.23 -1.62; O -0.06 -1.80 2.97; O -2.08 -2.67 0.80", "H's_wavenumbers_cm⁻¹": [1357, 963, 583], "highest_filled_Kohn–Sham_level_with_over_8%_on_H,_where_near_or_over_the_valence_edge_eV": {"r²SCAN": -1.04, "HSE06": -1.92, "DD-PBE0": -2.83, "HISS": -2.73, "HSE06, relaxed": -1.91}, "formation_energy_eV": {"r²SCAN": 1.61, "HSE06": 1.5, "DD-PBE0": 1.09, "HISS": 1.18, "HSE06, relaxed": 1.46}, "of_which_the_images'_correction_in_r²SCAN_eV": 0.1, "a_lower_form_one_hop_away": {"hop": "H moves among the metals", "barrier_in_r²SCAN_eV": 0.56, "formation_energy_eV": {"r²SCAN": 1.42, "HSE06": 1.27, "DD-PBE0": 0.86, "HISS": 0.87, "HSE06, relaxed": 1.23}}, "to_add_for_a_free_energy_eV": {"for its H, against 0.05 bar of H₂": {"100 °C": 0.29}}}, {"charge": "−1", "searched_as": "a hydroxyl beside two trapped electrons", "starting_structures": "95, of which 63 gave electrons to the conduction band and 5 went to another place or bonding", "hydrogen_is": "a hydroxyl", "hydrogen": [{"nearest_O_Å": 0.969, "next_O_Å": 2.42, "between_those_O_Å": 3.19, "nearest_O's_metals": "Zn at 2.06 Å (4 O), Zn at 2.07 Å (4 O), In at 2.24 Å (6 O)", "Bader_charge_e": 0.59}], "trapped_electrons": {"of_the_highest_filled_level": "In with 4 O has 17% (and gains 0.51 e), In with 5 O has 12% (and gains 0.38 e)", "closest_of_those_metals": "In–In at 3.04 Å, against 4.53 in the perfect film"}, "from_the_chosen_site_Å": 3.24, "film's_change": {"furthest_move": "In by 1.44 Å", "move_over_0.5_Å": "1 In, 1 Zn and 1 O", "bonds_broken": "1 In–O and 1 Zn–O", "bonds_made": "1 In–O and 1 Zn–O"}, "atoms_within_3.5_Å_xyz": "H 0.00 0.00 0.00; O 0.02 -0.75 -0.62; O -1.23 2.08 0.16; Zn -0.64 -2.56 0.12; Zn 1.86 -1.32 -1.38; O 1.89 1.85 0.53; In -0.97 -0.10 -2.51; In -0.62 1.74 2.18; O 1.11 0.43 2.83; O 0.75 -2.69 1.58; O 1.04 -0.76 -3.05; Zn 2.93 1.47 -1.01; Ga 1.41 -1.41 2.81; O -2.81 0.52 -1.99", "H's_wavenumbers_cm⁻¹": [3688, 742, 685], "trapped_electrons'_Kohn–Sham_level_eV": {"r²SCAN": 0.21, "HSE06": -0.17, "DD-PBE0": -0.93, "HISS": -0.46, "HSE06, relaxed": -0.52}, "formation_energy_eV": {"r²SCAN": 1.18, "HSE06": 0.93, "DD-PBE0": 0.56, "HISS": 0.71, "HSE06, relaxed": 0.86}, "of_which_the_images'_correction_in_r²SCAN_eV": 0.09, "to_add_for_a_free_energy_eV": {"for its H, against 0.05 bar of H₂": {"100 °C": 0.43}}, "relaxed_at_+1,_in_r²SCAN_at_the_lower_cutoff": {"over_the_form_given_at_+1_eV": 0.56, "film's_furthest_atom_from_its_first_place_Å": 1.21}}], "level_(+1/−1)_from_the_conduction_edge_eV": {"r²SCAN": 1.17, "HSE06": 0.96, "DD-PBE0": 0.58, "HISS": 0.67, "HSE06, relaxed": 0.92}, "that_level_with_each_form_at_−1_eV": {"searched as H⁻ on metal": {"r²SCAN": 1.39, "HSE06": 1.24, "DD-PBE0": 0.84, "HISS": 0.91, "HSE06, relaxed": 1.22}, "searched as a hydroxyl beside two trapped electrons": {"r²SCAN": 1.17, "HSE06": 0.96, "DD-PBE0": 0.58, "HISS": 0.67, "HSE06, relaxed": 0.92}}, "that_level_with_the_lower_forms_one_hop_away_eV": {"r²SCAN": 1.17, "HSE06": 0.96, "DD-PBE0": 0.58, "HISS": 0.67, "HSE06, relaxed": 0.92}, "stable_charge_at_the_conduction_edge,_before_any_hop": {"r²SCAN": "+1", "HSE06": "+1", "DD-PBE0": "+1", "HISS": "+1", "HSE06, relaxed": "+1"}, "those_methods_agree_on_it": true, "notes": ["At charge +1, it settled outside the places or the bonding that were searched, and the values are for where it went.", "In the first form at −1, it settled outside the places or the bonding that were searched, and the values are for where it went.", "In the second form at −1, in r²SCAN and HSE06, the highest filled level lies over the conduction edge or within 0.3 eV of it, so in a larger cell the band may take its electrons."], "note_on_the_runs": "A run of rough relaxations has up to four, with the time of all and the steps of the longest.", "run_times": ["rough r²SCAN relaxations of a search, in our DFT code, 46 runs (168 to 169 atoms): 53 to 2,835 s each on 4 vCPUs (AMD EPYC, Intel Xeon).", "relaxations with a learned potential, and not DFT, 2 runs (169 atoms): 7 to 9 s each on one shared H100.", "rough r²SCAN relaxations of a search, in our DFT code, 14 runs (168 to 169 atoms): 44 to 464 s each on 8 vCPUs (AMD EPYC).", "r²SCAN relaxation and single point, in our DFT code, 3 runs (169 atoms): 148 to 270 s each on 8 vCPUs (AMD EPYC).", "single points in HSE06, DD-PBE0, HISS, with the search for lower states, in our DFT code, 3 runs (168 to 169 atoms): 39 to 56 s each on one H200.", "HSE06 relaxation and single point, in our DFT code, 3 runs (168 to 169 atoms): 20 s each on one H200.", "r²SCAN force constants by finite differences, in our DFT code, 3 runs (169 atoms): 195 to 1,396 s each on 8 vCPUs (AMD EPYC, Intel Xeon).", "the molecule H₂ in each method, in our DFT code (2 atoms): 114 s on 8 vCPUs (AMD EPYC).", "single points in HSE06, DD-PBE0, HISS, with the search for lower states, in our DFT code (169 atoms): 41 s on one H100.", "HSE06 relaxation and single point, in our DFT code (169 atoms): 24 s on one H100.", "r²SCAN relaxation and single point, in our DFT code (168 atoms): 17 s on one H100.", "single points in r²SCAN, HSE06, DD-PBE0, HISS, with the search for lower states, in our DFT code (168 atoms): 146 s on one H100.", "single points in HSE06, with the search for lower states, in our DFT code (168 atoms): 40 s on one H100."]}